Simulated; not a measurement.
{"formula": "RbTbSeS", "space_group": "R3m", "property": "relaxed structure and formation energy", "method": {"name": "r²SCAN+rVV10", "program": "our DFT code"}, "notes": ["A learned potential took the relaxation's first steps, and DFT finished it. No distortion of lower symmetry was looked for, except any that an order of spins or orbitals brings, so the crystal may be unstable against one.", "The hull is built from a list of measured and predicted phases of these elements, in the same method. Most of those were relaxed by a learned potential and then loosely by DFT, which in a few left the potential's cell as it was.", "Our list of phases has no other structure of this formula, so none was compared.", "Tb is calculated as trivalent, with its 4f electrons held in the core, so their moment and levels are left out. Its PAW file is pslibrary's, regenerated with an added f projector that was set by agreement with VASP.", "Holding 4f in the core leaves false steps in formation energy from one lanthanide to the next. The energy above the hull mostly cancels these steps. A frozen 4f shell overstates the lanthanides' contraction. In our r²SCAN tests against measured cells, insulators' volumes were typically 2% too large with Pr or Nd and 1 to 2% too small with Dy to Tm, against 0.5% too large with Y, La or Lu.", "The gap in r²SCAN+rVV10 is usually too narrow, but the 4f levels that are left out, above all Pr's and Tb's, can really lie inside a wide gap, and make the real one narrower still."], "structure": {"cell": {"a": 4.129, "c": 23.288}, "sites": [["Rb", "3a", 0, 0, 0], ["Tb", "3a", 0, 0, 0.4947], ["Se", "3a", 0, 0, 0.2305], ["S", "3a", 0, 0, 0.7662]], "relaxed_in": "r²SCAN+rVV10", "before_relaxation": {"source": "a calculated one from the Open Quantum Materials Database", "space_group": "R3m", "cell": {"a": 4.176, "c": 23.525}, "sites": [["Rb", "3a", 0, 0, 0], ["Tb", "3a", 0, 0, 0.4955], ["Se", "3a", 0, 0, 0.2313], ["S", "3a", 0, 0, 0.7679]]}}, "values": {"formation_energy_eV_per_atom": -2.106, "energy_above_hull_meV_per_atom": 5, "band_gap_eV": 2.3, "gap_is_direct": false, "least_direct_gap_eV": 2.99, "density_g_per_cm3": 5.15, "volume_Å3_per_atom": 28.65, "magnetic_order_without_4f_moments": "none", "dimensions_of_bonding": 3, "is_polar": true, "nearest_neighbours_Å": {"Tb–S": 2.78, "Tb–Se": 2.88, "Rb–S": 3.33}, "neighbours": {"Rb": "3 S at 3.33 Å and 3 Se at 3.38 Å [RbS₃Se₃ octahedron, angles 75 to 104°]", "Tb": "3 S at 2.78 Å and 3 Se at 2.88 Å [TbS₃Se₃ octahedron, angles 86 to 96°]", "Se": "3 Tb at 2.88 Å and 3 Rb at 3.38 Å", "S": "3 Tb at 2.78 Å and 3 Rb at 3.33 Å"}, "lowest_mixture_of_other_formulas": [{"formula": "RbTbS2", "space_group": "R-3m", "share_of_atoms": 0.5, "formation_energy_eV_per_atom": -2.179, "structure_is_from": "the Materials Project"}, {"formula": "RbTbSe2", "space_group": "R-3m", "share_of_atoms": 0.5, "formation_energy_eV_per_atom": -2.043, "structure_is_from": "the Materials Project"}], "energy_above_that_mixture_meV_per_atom": 5}, "notes_on_the_results": {"notes": ["Through its 3 Se and 3 S, Tb shares edges with 6 Tb. That count leaves out Rb.", "The formation energy is relative to bcc Rb, hcp Tb (taken without spin, though weak 5d moments would lower that metal by about 20 meV per atom in r²SCAN with 4f frozen), trigonal Se and orthorhombic S₈.", "No moments survive from a start with parallel spins.", "The band gap is indirect, from Γ to the zone-boundary point k = (0, 0.5, 1). The least direct gap lies at the zone-boundary point k = (0, 0.5, 1). Here k is in the reciprocal axes of the conventional cell."], "on_the_method": {"known_error": "On compounds with a large volume per atom in our tests, it missed measured formation enthalpies by 0.06 eV per atom and volumes by 1.7% on average. Its competing phases and elements may have used any of our builds. Put on one zero, their energies agreed within 0.13 meV per atom in nine of ten, but about one magnetic run in fifty ended in another state."}}, "run_times": {"relaxation_and_ground_state": ["The learned potential PET-OMat, first guess at the structure, which DFT may not use (4 atoms): 12 s on 4 vCPUs (Intel Xeon).", "Our DFT code, r²SCAN+rVV10 single point, 2 runs (4 atoms): 4 s (100 k-points, spin-polarised) and 5 s (392 k-points) on 4 vCPUs (AMD EPYC).", "Our DFT code, r²SCAN+rVV10 relaxation (4 atoms, 100 k-points, 4 steps): 6 s on 4 vCPUs (AMD EPYC).", "Our DFT code, r²SCAN+rVV10 single point with band energies, 2 runs (4 atoms, 100 k-points): 4 s (bands at 68 k-points) and 4 s (bands at 8 k-points) on 4 vCPUs (AMD EPYC).", "Together these used 2.3 vCPU-minutes."]}}